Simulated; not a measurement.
{"formula": "AgCrMo2O8", "space_group": "P-3m1", "property": "band gap", "method": {"name": "HSE06, without phonons or spin–orbit coupling", "program": "dft", "known_error": "In our tests on 44 magnetic insulators of 3d metals, HSE06 missed the measured gap, mostly an edge of absorption, by 0.7 eV on average, and was usually too wide."}, "notes": ["Whether the gap is direct is judged in the zone of the magnetic cell, which is twice as large as the crystal's primitive cell and folds its bands.", "Excitations within a partly filled d shell can absorb light far below this gap.", "The remaining notes are on the crystal's structure and ground state.", "r²SCAN+U can choose the wrong magnetic order, or give one to a crystal that really has none."], "structure": {"cell": {"a": 5.656, "c": 6.336}, "sites": [["Ag", "1a", 0, 0, 0], ["Cr", "1b", 0, 0, 0.5], ["Mo", "2d", "1/3", "2/3", 0.2264], ["O", "2d", "1/3", "2/3", 0.9555], ["O", "6i", 0.1604, 0.8396, 0.3151]], "relaxed_in": "r²SCAN+U (U = 1 eV on Cr and 2.7 eV on Mo)", "starting_structure": "a calculated one from the Alexandria database"}, "values": {"band_gap_eV": 3.88, "gap_type": "indirect", "least_direct_gap_eV": 4.06, "sizes_of_the_largest_moments_within_atomic_spheres_μB": {"Cr": 2.4}}, "ground_state": {"method": "r²SCAN+U", "program": "dft", "energy_above_hull_meV_per_atom": 27, "band_gap_eV": 2.68, "magnetic_order": "antiferromagnetic"}, "run_times": {"this_property": ["HSE06 single point with band energies (24 atoms, 24 k-points, bands at 4 k-points, spin-polarised): 52 s on 16 vCPUs (AMD EPYC)."]}}